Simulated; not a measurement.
{"formula": "La2RuAu", "space_group": "P2/m", "property": "orbital make-up of the electronic states", "method": {"name": "r²SCAN, with Löwdin's projections of the states", "program": "our DFT code", "known_error": "In our tests on 61 crystals, our DFT code and VASP agreed within 0.05 eV on a centre and 1 point on a share nine times in ten, but another choice of orbitals often changes a share by 10 to 60% of itself, and typically moves a centre by 0.1 eV, or by 0.3 for an early metal's d and 0.7 for a metal's p."}, "notes": ["Our DFT code projects the states on free atoms' orbitals, made orthogonal by Löwdin's method, and our own script averages over energy, so counts and shares are approximate.", "A shell's centre is the mean energy of the middle 80% of its filled states, over all its element's atoms, and its marks are the means around their 10% and 90% points. Its count includes its share of the bonds, so a formally empty shell has one too.", "Energies are from the Fermi level, and states are counted down to −12 eV, or −17 for La 5d. A shell may have gaps between its marks, so its centre is a mean and needn't be a level. Weight in a distant band can pull a mark far out, and the centre too.", "Densities of states are of both spins, and are converged to about 5%, except beside narrow peaks and in dips. Those at the Fermi level are averaged over about 0.1 eV, so beside a steep edge they take in its tail.", "The rest of the states lies in shells that aren't named, such as most elements' outer s, or in no orbital, as between the atoms. Most metals' empty p shells aren't projected on, so their neighbours' counts and shares take in part of that weight.", "The d shell of La is wide enough to take in part of the neighbours' states, so its weight in the filled states and at the Fermi level can be too high.", "The f shell of La is empty in the free atom, so its count is mixed in from other states, and its weight in the filled states and at the Fermi level depends much on the projection.", "These states are calculated without spin–orbit coupling, which would split Au 5d."], "caution": "The crystal's structure or ground state is in some doubt; see the notes after the results.", "structure": {"cell": {"a": 3.51, "b": 3.787, "c": 7.583, "beta": 98.97}, "sites": [["La", "2m", 0.4097, 0, 0.2287], ["Ru", "1b", 0, 0.5, 0], ["Au", "1f", 0, 0.5, 0.5]], "relaxed_in": "r²SCAN", "starting_structure": "a calculated one from the Alexandria database"}, "values": {"filled_shells": {"La 5d": {"electrons_per_atom": 2.2, "centre_eV": -2.32, "lower_mark_eV": -4.9, "upper_mark_eV": -0.6}, "La 4f": {"electrons_per_atom": 0.2, "centre_eV": -1.75, "lower_mark_eV": -4.0, "upper_mark_eV": -0.4}, "Ru 4d": {"electrons_per_atom": 7.4, "centre_eV": -1.83, "lower_mark_eV": -2.8, "upper_mark_eV": -1.1}, "Au 5d": {"electrons_per_atom": 9.6, "centre_eV": -4.86, "lower_mark_eV": -5.2, "upper_mark_eV": -4.2}}, "states_at_the_fermi_level_per_eV_per_atom": 0.52, "mean_states_per_eV_per_atom_in_ranges_from_the_fermi_level": {"−1.5 to 0 eV": 0.75, "−0.3 to 0 eV": 0.46, "0 to 0.3 eV": 0.64, "0 to 1.5 eV": 0.92}, "shares_at_the_fermi_level_percent": {"La 5d": 49, "Ru 4d": 19, "La 4f": 7, "Au 5d": 2, "the rest": 23}, "states_at_the_fermi_level_per_eV_per_atom_of_its_element": {"La 5d": 0.51, "La 4f": 0.069, "Ru 4d": 0.4, "Au 5d": 0.046}}, "ground_state": {"method": "r²SCAN", "program": "our DFT code", "energy_above_hull_meV_per_atom": 62, "magnetic_order": "none"}, "notes_on_the_results": {"notes": ["Within 1.5 eV of the Fermi level the density of states, per eV and atom and averaged over about 0.1 eV, is highest (1.97) at the lower end of that range. Within 1.5 eV of the Fermi level it is lowest (0.31) at −0.60 eV.", "The remaining notes are on the crystal's structure and ground state.", "Another structure of this formula, one from OQMD in space group Amm2, lies 59 meV per atom below the crystal."]}, "run_times": {"this_property": ["Our DFT code, r²SCAN single point with density of states (4 atoms, 450 k-points, 2,907-point k-mesh for the density of states): 25 s on 16 vCPUs (Intel Xeon)."]}}